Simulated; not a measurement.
{"formula": "Cu2ZnGeS4", "space_group": "I-4", "property": "point defect", "of": {"defect": "Zn on Cu's site", "site": ["Cu", "2a", 0, 0, 0]}, "method": {"name": "HSE06 supercell at one k-point, with the atoms held where r²SCAN left them after a search in PBEsol, and corrected for its size", "program": "VASP 6.6.1, with our DFT code for the band gap and the permittivities, and pydefect 0.10.1 for the correction", "known_error": "This sort of defect wasn't checked systematically, but donors' levels deeper than 0.1 eV were 0.3 eV from measured ones on average, and anion vacancies' 0.5 eV."}, "notes": ["Only the nearest neighbours are listed, so longer bonds may be left out.", "The remaining notes are on the crystal's structure and ground state.", "r²SCAN puts Cu's and Ag's filled d levels too high, so such a compound's gap is typically 0.6 to 1.1 eV too narrow, and can close."], "caution": "Some of these results are doubtful; see the notes after them.", "structure": {"cell": {"a": 5.308, "c": 10.526}, "sites": [["Cu", "2a", 0, 0, 0], ["Cu", "2c", 0, 0.5, 0.25], ["Zn", "2b", 0, 0, 0.5], ["Ge", "2d", 0, 0.5, 0.75], ["S", "8g", 0.2423, 0.2501, 0.8729]], "relaxed_in": "r²SCAN", "starting_structure": "a calculated one from the Materials Cloud three-dimensional crystals database, as copied in the data set Massive Atomic Diversity"}, "values": {"host_band_gap_eV": 1.9, "stable_charges": [1, 0], "further_charges_may_be_stable": true, "transition_levels": [{"charges": "+1/0", "above_valence_band_eV": null, "below_conduction_band_eV": null}]}, "ground_state": {"method": "r²SCAN", "program": "our DFT code", "energy_above_hull_meV_per_atom": 0, "magnetic_order": "none"}, "notes_on_the_results": {"notes": ["Charges from +1 to −1 were calculated, in a supercell of 48 atoms whose images lie 9.9 Å apart. There, at one mean-value k-point, away from Γ, VASP relaxed eight defect structures with PBEsol, and then, with r²SCAN, the best at each charge that the defect held. A relaxation stops, often at its first step in the second functional, once it is predicted to gain under 4 meV more in the first or 8 meV in the second, and that gain is counted. One that runs out of steps may have up to 50 meV left. The size correction (after Kumagai and Oba) uses a static permittivity of 10.3 to 10.7 by axis. Of two sites it is on the one that is lowest at a charge of +1, by 0.01 eV in PBEsol. Its other charges were started only there, and on another site its levels may differ.", "VASP then ran HSE06 on three of the defect's structures and on the perfect cell, with the atoms held. Those are the states that were stable in r²SCAN or might become so, and the hybrid hasn't tested any other charge. The valence-band top is the perfect cell's highest level, moved by r²SCAN's step from its k-point to the true top, and the gap of 1.9 eV is HSE06's by our DFT code.", "As the Fermi level rises through the gap, the defect's charge goes from +1 to 0. (+1/0) isn't settled: at a charge of 0, the search for a trapped electron found only one that has at most a quarter of its orbital on any one atom, and whose depth this method can't give. It isn't known whether the defect can turn negative.", "Counting from the valence-band top, the study from r²SCAN's energies, in the same gap, has (+1/0) not settled.", "At a charge of +1, it has 4 S at 2.32 Å, where Cu had 4 S at 2.28 Å.", "At a charge of −1 the extra electrons spread widely from each of the search's usual starting structures that settled in PBEsol, whose conduction band lies too low. So three distorted starting structures were relaxed again at a k-point where that band lies 0.31 eV higher. None gave a settled structure with those electrons localised in the gap. A DX centre isn't ruled out.", "These further numbers aren't settled. By HSE06's own states, at +1, 0 and −1, (+1/0) lies 0.11 eV inside the conduction band. The energy of an electron in a wide orbital depends on the cell. At its one k-point, the perfect crystal's lowest empty level lies 0.45 eV above the conduction-band bottom, and the electron gains up to 0.15 eV by exchange with itself."]}, "run_times": {"this_property": ["Our DFT code, r²SCAN single point (8 atoms, 75 k-points): 6 s on 4 vCPUs (AMD EPYC).", "Our DFT code, HSE06 single point with band energies (8 atoms, 5×5×5 k-mesh, bands at 1 k-point): 59 s on 16 vCPUs (AMD EPYC).", "Our DFT code, r²SCAN single point with band energies (8 atoms, 128 k-points, bands at 4 k-points): 8 s on 4 vCPUs (AMD EPYC).", "Our DFT code, r²SCAN DFPT Γ-point phonons, permittivity and Born charges with their ground state (8 atoms, 144 k-points, 9×9×9 k-mesh for the density and further k-points of its own for the field's response): 57 s on 16 vCPUs (AMD EPYC).", "pydefect, finite-size charge corrections, 17 runs: 2 to 3 s each on 4 vCPUs, summing to 44 s.", "Its runs, timed or not, include those on the perfect crystal, and the semilocal search for the defect's structures."]}}